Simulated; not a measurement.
{"formula": "Rb2Ag(SCN)3", "space_group": "P2_1/c", "property": "spin–orbit splittings at the band edges", "method": {"name": "r²SCAN with spin–orbit coupling", "program": "dft", "known_error": "In our tests on 11 semiconductors with no atom heavier than tellurium, r²SCAN's split-off energies were typically 5% under the measured ones (in Carrier and Wei, arXiv:cond-mat/0403409), while its gaps are usually too narrow, and its spin splittings have had only one test against measurement (Sakano et al., arXiv:1205.3005)."}, "notes": ["The bands, and so the gap, were made self-consistent with spin–orbit coupling, with no atom moved.", "The crystal has an inversion, which with time reversal keeps every level twofold, so no band's spins are split.", "Coordinates of k are in the reciprocal axes of the conventional cell.", "The remaining notes are on the crystal's structure and ground state.", "r²SCAN puts Cu's and Ag's filled d levels too high, so such a compound's gap is typically 0.6 to 1.1 eV too narrow, and can close."], "values": {"r²SCAN_gap_without_the_coupling_eV": 3.54, "r²SCAN_gap_with_the_coupling_eV": 3.53, "valence_top_at": "zone-boundary point k = (0.5, 0, 0)", "conduction_bottom_at": "Γ", "valence_spin_splitting_meV": 0, "valence_spin_splitting_coefficient_α_eV_Å": 0, "conduction_spin_splitting_meV": 0, "conduction_spin_splitting_coefficient_α_eV_Å": 0}, "structure": {"cell": {"a": 9.31, "b": 16, "c": 7.802, "beta": 107.76}, "sites": [["Rb", "4e", 0.1406, 0.0079, 0.3223], ["Rb", "4e", 0.3047, 0.1568, 0.956], ["Ag", "4e", 0.2607, 0.7422, 0.2719], ["C", "4e", 0.0135, 0.1883, 0.5721], ["C", "4e", 0.2479, 0.5486, 0.3785], ["C", "4e", 0.4397, 0.1515, 0.4925], ["N", "4e", 0.0702, 0.122, 0.5933], ["N", "4e", 0.1781, 0.5166, 0.463], ["N", "4e", 0.3498, 0.1622, 0.3512], ["S", "4e", 0.063, 0.7179, 0.4551], ["S", "4e", 0.3466, 0.5909, 0.259], ["S", "4e", 0.4379, 0.6354, 0.8082]], "relaxed_in": "r²SCAN", "starting_structure": "a calculated one from the Materials Project"}, "ground_state": {"method": "r²SCAN", "program": "dft", "energy_above_hull_meV_per_atom": 121, "magnetic_order": "none"}, "notes_on_the_results": {"notes": ["Without the coupling, neither edge is a threefold level that lies clear of the other bands, so no split-off energy is given."]}, "run_times": {"this_property": ["r²SCAN+SOC single point with band energies (48 atoms, 12 k-points, with a search for the band edges over many further k-points): 66 s on 16 vCPUs (AMD EPYC)."]}}